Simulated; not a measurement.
{"formula": "SrCmAtO6", "space_group": "P-31c", "property": "altermagnetism and spin splitting", "method": {"name": "r²SCAN", "program": "dft", "known_error": "Its classing of a given order agreed with a second analysis for all 137 antiferromagnets in our tests, so it is as sure as the calculated order and structure."}, "notes": ["These values belong to the calculated collinear order, which may well not be the real one, and another order would have others.", "The values leave out spin–orbit coupling.", "The remaining notes are on the crystal's structure and ground state.", "Nearly all the compounds of At and Cm from which the hull is built are copies of like elements' compounds, so a missing competing phase is likelier than usual.", "Spin–orbit coupling, left out unless a result names it, is strong in At. In our r²SCAN tests it raised four astatides' formation energies by 0.2 eV per At atom, lowered KAtF₄'s by as much, and narrowed the astatides' gaps by up to 0.9 eV.", "A partly filled 5f shell has several states in r²SCAN, and a calculation can end in one that is up to 0.1 eV per atom above the lowest, with another gap and another ranking of the magnetic orders.", "The moments on curium are the spins alone, without the orbital moment, which opposes the spin and is usually as large or larger. The real moments on curium, and their order, may be quite different, or they may vanish.", "r²SCAN puts the filled 5f levels of curium too high and the empty ones too low, so the real gap may be much wider than r²SCAN's, as it was by 1.5 to 2 eV in our tests of three dioxides.", "The ground state's band edges weren't searched for again with spin–orbit coupling, so its gap with that may be too wide. The ground state's two gaps alone don't show whether spin–orbit coupling has inverted the bands.", "With spin–orbit coupling a gap in r²SCAN is usually too narrow, unless the bands are inverted, so it needn't be nearer the real one than the gap without.", "r²SCAN can choose the wrong magnetic order, or give one to a crystal that really has none."], "structure": {"cell": {"a": 5.866, "c": 10}, "sites": [["Sr", "2b", 0, 0, 0], ["Cm", "2c", "1/3", "2/3", 0.25], ["At", "2d", "2/3", "1/3", 0.25], ["O", "12i", 0.0424, 0.3883, 0.6387]], "relaxed_in": "r²SCAN", "starting_structure": "a guess, made by putting other elements into another crystal's structure, with its cell estimated from like compounds, by learned potentials and a fit to DFT's volumes"}, "values": {"is_altermagnet": false, "largest_spin_moment_within_a_sphere_μB": 6.31}, "ground_state": {"method": "r²SCAN", "program": "dft", "energy_above_hull_meV_per_atom": 115, "magnetic_order": "antiferromagnetic"}, "notes_on_the_results": {"notes": ["In the calculated order, spins are opposed in 2/3 of the Cm–Cm pairs at 5.87 Å and in 1/3 at 6.04 Å. The real crystal's pattern can be another.", "It isn't an altermagnet, since a translation takes one spin's atoms to the other's, which makes the two spins' bands the same at every k-point. None of the orders that were searched is one."]}}